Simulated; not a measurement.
{"formula": "MoOCl3", "space_group": "P2_1/c", "property": "dielectric response", "method": {"name": "r²SCAN+U+rVV10 (U = 2.7 eV on Mo) finite displacements for the vibrations and the Born charges, by forces and Berry phases, and HSE06 perturbation theory for the electronic permittivity, at 0 K, in its magnetic order", "program": "dft", "known_error": "In our tests of this method on magnetic insulators in which HSE06 gave a value, most of them with a U, the electronic permittivity was typically 5% from the measured one (12 crystals, whose mean errors reached 10%), and the static one typically 7% (15, many measured at room temperature, whose mean errors reached 21%), but no tested crystal was made of layers or chains or had a moment on a 4d or 5d metal."}, "notes": ["Perturbation theory here doesn't take r²SCAN with spin, so the electronic permittivity is HSE06's, on the same structure.", "The indices and the reflectance, at normal incidence, hold well below the gap and above the vibrations, and the polarisability is by Clausius and Mossotti's relation. A single permittivity is a mean over directions, and the single index and the reflectance follow from the mean electronic permittivity. The principal indices are listed lowest first, and the birefringence is their spread.", "Tensors have x along a and y in the plane of a and b, and a Born tensor is that of the atom at its site's listed position, with a row for each direction of the field. An element's sites are numbered in the structure's order.", "The listed frequencies are harmonic, at Γ and transverse, with each degenerate set given once. Stability away from Γ wasn't calculated.", "The remaining notes are on the crystal's structure and ground state.", "A real form can lie above another if it is made at high pressure or temperature. DFT can also misrank two forms, as r²SCAN puts rutile above anatase, and hcp Co above bcc.", "r²SCAN+U+rVV10 can choose the wrong magnetic order, or give one to a crystal that really has none.", "A U can give moments to a compound with one d electron that really has none, as it does the metal SrVO₃, and VO₂, whose ions really pair."], "caution": "Some of these results are doubtful; see the notes after them.", "values": {"static_permittivity": 4.89, "electronic_permittivity": 3.39, "ionic_permittivity": 1.5, "refractive_index": 1.84, "principal_refractive_indices": [1.78, 1.79, 1.952], "birefringence": 0.172, "reflectance_below_the_gap": 0.088, "electronic_polarisability_Å3_per_formula_unit": 12.1, "static_permittivity_tensor": [[3.79, 0, -0.53], [0, 4.0, 0], [-0.53, 0, 6.89]], "electronic_permittivity_tensor": [[3.17, 0, -0.05], [0, 3.2, 0], [-0.05, 0, 3.81]], "born_charges_e": [{"site": "Mo", "mean": 3.46, "tensor": [[2.98, -0.1, -0.24], [-0.28, 3.11, 0.29], [-0.36, 0.32, 4.29]]}, {"site": "O", "mean": -0.9, "tensor": [[-1.06, 0.59, 0.31], [0.54, -1.0, -0.26], [0.37, -0.25, -0.65]]}, {"site": "Cl1", "mean": -0.87, "tensor": [[-0.45, 0.3, -0.16], [0.24, -0.69, -0.52], [-0.09, -0.7, -1.47]]}, {"site": "Cl2", "mean": -0.87, "tensor": [[-0.61, 0.1, -0.32], [0.09, -0.51, -0.39], [-0.47, -0.52, -1.5]]}, {"site": "Cl3", "mean": -0.82, "tensor": [[-0.86, 0.52, 0.41], [0.69, -0.91, -0.46], [0.55, -0.37, -0.68]]}], "infrared_active_frequencies_cm-1": [44, 62, 81, 97, 104, 116, 120, 134, 139, 146, 172, 180, 189, 205, 219, 234, 237, 263, 266, 291, 297, 342, 353, 380, 396, 1041, 1048], "permittivity_that_each_adds": [0.0, 0.23, 0.02, 0.15, 0.01, 0.0, 0.0, 0.0, 0.02, 0.18, 0.0, 0.0, 0.02, 0.03, 0.0, 0.05, 0.04, 0.14, 0.0, 0.05, 0.08, 0.26, 0.02, 0.07, 0.1, 0.01, 0.02], "other_optical_frequencies_cm-1": [19, 29, 44, 53, 86, 86, 95, 96, 118, 121, 134, 140, 141, 171, 182, 189, 209, 218, 240, 245, 264, 264, 293, 306, 342, 354, 390, 397, 1047, 1049], "highest_polar_longitudinal_frequency_cm-1": 1058}, "structure": {"cell": {"a": 5.664, "b": 13.389, "c": 6.04, "beta": 92.32}, "sites": [["Mo", "4e", 0.0132, 0.1585, 0.3077], ["O", "4e", 0.1795, 0.5767, 0.1056], ["Cl", "4e", 0.1917, 0.6908, 0.5557], ["Cl", "4e", 0.2739, 0.1829, 0.6162], ["Cl", "4e", 0.289, 0.0622, 0.1413]], "relaxed_in": "r²SCAN+U+rVV10 (U = 2.7 eV on Mo)", "starting_structure": "a measured one from the Crystallography Open Database"}, "ground_state": {"method": "r²SCAN+U+rVV10", "program": "dft", "energy_above_hull_meV_per_atom": 27, "magnetic_order": "antiferromagnetic", "kind_of_order_is_decided_in_this_method": false}, "notes_on_the_results": {"notes": ["Of the 1.50 that the ions add to the mean permittivity, 0.26 comes from the vibration at 342 cm⁻¹ (kinetic energy 69% Cl and 30% Mo), 0.23 from that at 62 cm⁻¹ (78% Cl and 18% O) and 0.18 from that at 146 cm⁻¹ (74% Cl and 22% Mo). The polar vibrations' mean frequency, weighted by what each adds and taken over inverse squares, is 124 cm⁻¹.", "The lowest optical vibration's kinetic energy is 49% Cl and 44% Mo, and the highest one's 86% O and 14% Mo.", "The lowest frequency is too near zero to tell whether the crystal would distort, since for such a vibration a real one under 20 cm⁻¹ can't be told from an imaginary one.", "The structure's symmetry forbids piezoelectricity.", "For comparison, the crystal was relaxed again and calculated wholly in PBEsol, with a U of 4.38 eV on Mo, without dispersion forces. Its volume there is 14.3% larger. Its gap on the k-mesh is then 2.37 eV. That gives a mean electronic permittivity of 3.13 and a static one of 4.37, with the lowest vibration at 9 cm⁻¹. That relaxation, and any run in PBEsol with phonons or Berry phases, count in this record's times, but not in its values.", "The remaining notes are on the crystal's structure and ground state.", "The crystal lies 27 meV per atom above another structure of this formula, one from our own calculations in space group P-42_1m.", "The magnetic order is undecided, since the lowest states are too close to rank with confidence.", "The gap depends on the order: in r²SCAN+U+rVV10 and on the same k-points, another state, with a net moment of 1.0 μB per formula unit, has a gap that is 0.06 eV narrower.", "The gap in r²SCAN+U+rVV10 may be too narrow, but a U on Mo or W can also open a gap in a crystal that is really a metal."]}, "run_times": {"this_property": ["r²SCAN+U+rVV10 finite-difference Γ-point phonons with their ground state (20 atoms, 32 k-points, spin-polarised): 19 min on 16 vCPUs (Intel Xeon).", "r²SCAN+U+rVV10 single point with Berry-phase polarisation, 31 runs (20 atoms, 75 k-points, spin-polarised): 13 to 94 s each on 16 vCPUs, summing to 26 min.", "HSE06 single point (20 atoms, 12 k-points, spin-polarised): 5.7 min on 16 vCPUs (Intel Xeon).", "HSE06 DFPT permittivity and Born charges with their ground state (20 atoms, 12 k-points, further k-points of its own for the field's response, spin-polarised): 7.6 min on 32 vCPUs (Intel Xeon).", "PBEsol+U single point, 4 runs (20 atoms, spin-polarised): from 15 s (12 k-points, light settings) to 26 s (24 k-points) on 4 vCPUs (AMD EPYC), summing to 83 s.", "PBEsol+U search for the lowest filling of the orbitals, 2 runs (20 atoms, spin-polarised, light settings): 13 s (8 k-points) and 17 s (9 k-points) on 4 vCPUs (AMD EPYC).", "PBEsol+U relaxation, 3 runs (20 atoms, spin-polarised): from 13 s (16 k-points, 2 steps) to 43 s (24 k-points, 14 steps) on 16 vCPUs (AMD EPYC), summing to 85 s.", "PBEsol+U single point with band energies, 2 runs (20 atoms, 72 k-points, spin-polarised): 29 s (bands at 31 k-points) and 45 s (bands at 65 k-points) on 16 vCPUs (AMD EPYC).", "PBEsol+U DFPT Γ-point phonons, permittivity and Born charges with their ground state (20 atoms, 30 k-points, further k-points of its own for the field's response, spin-polarised): 4.8 min on 16 vCPUs (Intel Xeon).", "Together these used 20 vCPU-hours."]}}